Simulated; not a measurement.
{"formula": "Ta2MoZn", "space_group": "P4/mmm", "property": "optical response and colour of a metal", "method": {"name": "r²SCAN", "program": "dft", "known_error": "In our tests on 21 metals, its reflectance near 633 nm missed the measured one by 4 percentage points in the median, but by 19 to 28 in copper, TiN and AuAl₂, and in an earlier test by 38 in VN."}, "notes": ["The spectrum is that of independent particles, without local fields or spin–orbit coupling. The free electrons' damping isn't calculated, but taken as 0.1 eV. The transitions between bands are smeared by 0.1 eV, and their lifetimes, which would smooth peaks and dips, are left out.", "A reflectance is a flat surface's at normal incidence, and the colour is that of its mirror reflection in daylight. They and ε are means over polarisations. The film is free-standing and has that mean ε, and the sunlight is AM1.5G. The sphere is far smaller than the wavelength, and a value for a range is a mean over photon energy. The dip is the lowest clear local minimum from 390 to 750 nm, and its place is only rough.", "The lowest plasmon is taken as the first energy at which ε₁ rises through zero with an ε₂ under 2, or under 5 if that zero is sharp. The strongest peak of energy loss can lie far higher. Over 8 eV ε₁ often grazes zero, so the plasmon can be many eV wide, and another zero could have counted. Its energy hasn't been tested against measurement."], "values": {"unscreened_plasma_energy_of_free_electrons_eV": 3.61, "polarisation_of_plasmon_and_onset": "none, as they are those of the mean ε", "lowest_plasmon_eV": 21.38, "interband_onset_eV": null, "reflectance_percent": {"450 nm": 51, "550 nm": 55, "633 nm": 59, "650 nm": 59}, "permittivity_at_633_nm": {"ε1": 3.9, "ε2": 30}, "dip_in_reflectance": {"wavelength_nm": 470, "reflectance_percent": 51}, "interband_ε2": {"0.5 eV": 45, "0.75 eV": 37, "1 eV": 38, "1.25 eV": 35, "1.5 eV": 34, "2 eV": 29, "3 eV": 23, "5 eV": 13}, "colour_CIELAB": {"L*": 79, "a*": 2, "b*": 3, "C*": 4}, "sunlight_absorbed_by_an_opaque_piece_percent": 42, "daylight_through_a_10_nm_film_percent": 18, "width_of_hyperbolic_range_eV": 0.0, "absorption_of_a_small_sphere_in_water_um2_per_um3": {"400 to 700 nm": 9.7, "700 to 1350 nm": 3.4}, "mean_interband_ε2_from_800_to_2500_nm": 37}, "structure": {"cell": {"a": 3.273, "c": 6.092}, "sites": [["Ta", "2g", 0, 0, 0.2469], ["Mo", "1c", 0.5, 0.5, 0], ["Zn", "1d", 0.5, 0.5, 0.5]], "relaxed_in": "r²SCAN", "starting_structure": "a calculated one from the Alexandria database"}, "ground_state": {"method": "r²SCAN", "program": "dft", "energy_above_hull_meV_per_atom": 74, "magnetic_order": "none"}, "notes_on_the_results": {"notes": ["The mean ε₁ first rises through zero at 0.57 eV, but with an ε₂ of 50 that is too damped to count as a plasmon. The lowest zero that is sharp, or has little loss, is the plasmon at 21.38 eV.", "The mean ε₂ of the transitions between bands is already over 1 at 0.3 eV, the lowest energy that is looked at, so no onset is given. A clear window, in which it stays under 1 just above the plasmon, is looked for only where the plasmon lies under 5 eV.", "The absorption of a small sphere of it in water has no strong, clear peak between 0.5 and 5 eV, but rises to 41 μm² per μm³ by 5 eV. The sphere's plasmon needs ε₁ near −3.5 and a small ε₂.", "From 3.17 eV to 3.45 eV, ε₁ is negative for one polarisation and positive for another, and that is the widest of several such stretches. But to count as hyperbolic it has to be larger in size than ε₂ in both, and no such range is 0.05 eV wide. Within that stretch it comes nearest at 3.32 eV, where ε is −1.6 + 23i across c and 5.0 + 28i along c."]}, "run_times": {"this_property": ["r²SCAN single point with independent-particle optics (4 atoms, 968 k-points, 484-point k-mesh for the optics, 63 bands, k·p interpolation between the k-points): 51 s on 4 vCPUs (Intel Xeon)."]}}